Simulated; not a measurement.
{"formula": "BaRhIn4", "space_group": "Pmma", "property": "a calculation that gave no result", "of": {"calculation": "a search for hops in a learned potential", "settings": {"ion": "Ba", "by": "vacancy"}}, "method": {"name": "a search for hops in a learned potential, for the crystal as relaxed in r²SCAN", "program": "UPET 0.3.1, and the DFT code"}, "structure": {"cell": {"a": 8.698, "b": 4.42, "c": 7.994}, "sites": [["Ba", "2e", 0.25, 0, 0.3955], ["Rh", "2e", 0.25, 0, 0.8215], ["In", "2a", 0, 0, 0], ["In", "2f", 0.25, 0.5, 0.0565], ["In", "4j", 0.0691, 0.5, 0.7083]], "relaxed_in": "r²SCAN", "starting_structure": "a calculated one, made by putting other elements into a structure from the Materials Project or the Crystallography Open Database and relaxing it with the learned potential PET-OMat"}, "ground_state": {"method": "r²SCAN", "program": "dft", "energy_above_hull_meV_per_atom": 17, "magnetic_order": "none"}, "notes_on_the_results": {"notes": ["No barrier is given for Ba by vacancies in all three directions, since the search in the learned potential failed to reach the saddle of a hop that may decide the barrier, and a second search, in PET-OMat, gave no sound path either. So DFT had no sound path to calculate. The search ran in the learned potential PET-MAD, in a supercell of 48 atoms that repeats every 11.8 Å, with the crystal's lattice held. The vacancy and its saddles were then relaxed again in a cell of 288 atoms (20.2 Å), whose energies are given. Energies are counted from the vacancy's lowest form. The lowest hops are one of 4.66 Å in the ac plane, with its saddle at 1.86 eV; one of 4.42 Å along b, at 2.13 eV. Of 7 candidate hops, 2 were followed to a saddle. Halfway along, and roughly relaxed by the potential in the smaller cell, one hop whose saddle wasn't reached lies at 3.06 eV. The search broke down there, so that is no result. Its band had its highest image at 5.53 eV when given up, which is no result either. The search was then repeated with PET-OMat as the potential. As the potential relaxes them, without DFT, the hops that it followed to a saddle cross the crystal in all three directions at 3.30 eV, which is at best an upper limit. That figure doesn't count as a value. Halfway along, and roughly relaxed by the potential in the smaller cell, one hop whose saddle wasn't reached lies at 2.74 eV. The search broke down there, so that is no result. Its band had its highest image at 5.18 eV when given up, which is no result either. Every barrier, place, length and energy here, but the perfect crystal's, comes from structures that the learned potential relaxed and DFT didn't. Fixed settings of the search for hops, unless a run says otherwise: BFGS relaxes the defect's forms to 0.015 eV/Å or for 150 steps, whichever comes first. Each hop is first relaxed halfway along, in up to 5 of the roomiest ways past the atoms in between. Only hops that may bear on a barrier, and a few more, get a band, by one of those ways. Another way gets one only if its middle lies below that band's top, so a lower way can be missed. A band starts with 5 to 9 images between its ends, and has springs of 1 eV/Å² and the improved tangent. FIRE moves it to 0.3 eV/Å or for 25 steps, and then, with its top image climbing and looser limits for the others, to 0.04 eV/Å or for 80 steps. A band that passes a resting place is split there. A top image that hasn't settled is then moved on its own, by BFGS. A hop is given up if its ends relax to other places, if over 0.12 eV/Å is left on its top image, or if an atom jumps over 2.2 Å between images. In a larger cell BFGS relaxes each form and saddle to 0.01 eV/Å or for 110 steps, with a saddle kept from moving along its unstable mode, or along its band if none is found. It counts as lost there if its fastest atom's distance to one of its 4 nearest neighbours changes by over 0.3 Å. Any band still running 120 minutes into the search is stopped, and so is any relaxation at 180 minutes. Fixed settings of the denser bands in PET-MAD: up to 12 hops that still have no saddle, and may decide the easiest path or the barrier that was asked for, get such bands from two starts, and keep the lower. Those have 7 to 35 images between their ends, whatever number the run has set, and springs of 5 eV/Å². FIRE moves them whole for up to 250 steps, and only then do their top images climb, by BFGS. They are given up 220 minutes into the search, and in this potential the search's other two limits on time are 180 minutes longer than usual. In the supercell the potential has 1.94 eV for the saddle that limits its own easiest path, and on the same structures, with no atom moved, a second potential, PET-OMat, has 2.05 eV."]}, "run_times": {"this_calculation": ["The learned potential PET-MAD, relaxations and nudged elastic bands for a vacancy's hops, then single points of the smaller cell in PET-OMat (47 atoms, at least 2 paths, minima and saddles relaxed again with 287 atoms): 44 min on 16 vCPUs (AMD EPYC).", "The learned potential PET-OMat, relaxations and nudged elastic bands for a vacancy's hops, then single points of the smaller cell in PET-MAD (47 atoms, at least 4 paths, minima and saddles relaxed again with 287 atoms): 95 min on 16 vCPUs (Intel Xeon).", "Together these used 37 vCPU-hours."]}}